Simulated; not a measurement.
{"material": "amorphous Si₆₇Y₃₃ oxide", "family": "silicate glasses and oxynitrides", "design": {"base": "Si", "second": "Y", "second_percent": 33, "third": null, "third_percent": 0, "fourth": null, "fourth_percent": 0, "nitrogen": 0}, "nominal_atomic_percent": {"O": 64.73, "Si": 23.63, "Y": 11.64}, "method": "One cell of this glass, which learned potentials quenched from the melt and DFT then relaxed. One cell's values scatter about the glass's. Springs kept the hot anions from pairing. So fast a quench leaves more disorder than a real glass has, and the composition may really crystallise or unmix. VASP then calculated the cells in r²SCAN+rVV10 at one k-point, without spin. A cell counts as relaxed if no force is over 0.15 eV/Å. A learned potential proposes how the ions follow a strain or a field, and directions in which it slides are pinned. That can leave one cell's modulus a fifth too high. The moduli are Voigt's averages, an upper bound. Neighbours are counted within 1.32 times the cation's usual distance to its three nearest anions, and their means are over the cations. The mean bond length averages each kind of bond's median. The formation energy is from the elements' crystals and molecules, whose runs had their own cutoff and k-meshes, with no correction. The electrons' responses are plain r²SCAN's. The spectrum is of independent electrons on a finer mesh, with the empty bands raised by HSE06's shift. Tauc's line is fitted where α is 30,000 to 200,000 per cm, and no gap is given where it ends well below the cells' lowest transitions. The index is at 633 nm, from ε∞ in a finite field, with that spectrum's dispersion.", "check_against_measurements": {"summary": "Against measurements on dense films and bulk glasses of oxides and oxynitrides, this method's mean error, and its root-mean-square error in a change, were: density 1% low and 5% (45 cases); Young's modulus 18% low and 21% (29 cases); index 1% high and 3% (34 cases); dielectric constant κ 3% low and 37% (76 cases); Tauc gap 13% low and 23% (31 cases, and 1 with no value). Over amorphous materials of all sorts, they were 1% high and 2% for 50 bond lengths, and 1% high and 13% for 53 coordination numbers. No formation energy or thermal conductivity was compared.", "properties": {"density": {"bar": "met", "least_change_taken_as_resolved": "12%"}, "Young's modulus": {"bar": "missed, with an error in a change of 21% (23% among films), against a bar of 11% and 64% for predicting no change", "least_change_taken_as_resolved": "26%"}, "refractive index": {"bar": "missed, with an error in a change of 4.1% among films, against a bar of 3.5% and 19% for predicting no change", "least_change_taken_as_resolved": "7%"}, "dielectric constant κ": {"bar": "missed, with an error in a change of 37% (45% among films), against a bar of 15% and 90% for predicting no change", "least_change_taken_as_resolved": "45%"}, "Tauc gap": {"bar": "missed, with an error in a change of 23%, against a bar of 9% and 39% for predicting no change", "least_change_taken_as_resolved": "26%"}, "mean bond length": {"bar": "missed, with an error in a change of 2.7% among films, against a bar of 2% and 22% for predicting no change", "least_change_taken_as_resolved": "4%"}, "mean coordination number": {"bar": "missed, with an error in a change of 13% (15% among films), against a bar of 10% and 69% for predicting no change", "least_change_taken_as_resolved": "17%"}}}, "atoms_in_the_cell": {"O": 66, "Si": 24, "Y": 12}, "density_g_per_cm3": 3.371, "youngs_modulus_gpa": 82.003, "mean_coordination": 4.778, "mean_bond_length_angstrom": 1.925, "formation_energy_ev_per_atom": -3.248, "static_dielectric_constant": 8.247, "refractive_index": 1.667, "tauc_gap_ev": 6.454, "bulk_modulus_gpa": 63.634, "shear_modulus_gpa": 31.902, "electronic_dielectric_constant": 2.734, "hse06_gap_between_levels_at_gamma_ev": 5.398, "failures": [], "structure_from_the_learned_potential": {"cubic_cell_side_angstrom": 11.128, "positions_angstrom": {"O": [[9.183, 1.31, 6.975], [0.687, 4.596, 10.946], [5.802, 7.739, 4.219], [3.524, 7.752, 5.497], [3.632, 5.249, 6.842], [11.115, 2.813, 4.05], [3.682, 10.499, 4.89], [10.826, 4.775, 2.26], [2.509, 2.12, 3.899], [10.499, 6.78, 0.559], [5.962, 4.216, 7.54], [0.45, 7.909, 4.318], [1.004, 2.1, 6.213], [8.206, 1.314, 9.314], [8.837, 8.177, 10.002], [1.121, 1.247, 1.86], [5.434, 10.043, 2.816], [10.709, 0.377, 8.812], [10.114, 5.665, 5.086], [1.767, 1.449, 9.905], [8.446, 0.997, 4.214], [5.442, 8.646, 8.784], [0.178, 10.135, 6.446], [5.307, 1.174, 0.837], [2.022, 4.348, 5.026], [2.758, 8.039, 0.168], [11.077, 5.033, 8.01], [3.332, 0.242, 2.17], [3.774, 7.562, 2.638], [7.411, 4.946, 5.377], [6.947, 6.668, 7.394], [6.545, 2.074, 6.238], [6.361, 4.059, 2.528], [9.168, 5.611, 9.714], [3.512, 3.638, 10.094], [4.946, 5.978, 9.536], [3.783, 10.174, 10.299], [5.389, 1.084, 3.649], [8.076, 9.482, 3.554], [1.158, 9.99, 10.321], [8.499, 4.387, 7.578], [1.616, 6.314, 1.756], [11.045, 7.399, 9.105], [5.777, 3.998, 11.082], [4.634, 1.935, 7.998], [3.888, 5.685, 0.733], [2.505, 8.554, 8.605], [2.155, 5.898, 8.823], [6.096, 8.886, 0.104], [10.551, 0.603, 0.096], [4.228, 5.555, 4.22], [1.214, 10.985, 4.028], [9.838, 2.282, 1.879], [8.823, 3.993, 3.628], [6.943, 6.23, 0.848], [8.141, 3.738, 0.604], [5.942, 0.04, 9.592], [6.251, 10.355, 5.571], [8.184, 6.779, 3.632], [8.092, 9.692, 7.39], [10.193, 2.992, 9.014], [7.7, 0.305, 1.73], [4.505, 3.283, 5.498], [0.842, 7.067, 6.668], [10.094, 10.924, 2.642], [9.571, 7.873, 6.216]], "Si": [[3.58, 4.656, 5.394], [4.475, 4.853, 10.593], [0.591, 0.361, 10.114], [7.166, 5.127, 6.995], [4.943, 0.392, 2.184], [0.381, 5.574, 1.047], [5.298, 2.879, 6.886], [9.563, 1.537, 8.498], [0.837, 6.431, 8.143], [3.03, 6.918, 1.328], [8.654, 5.473, 4.373], [10.185, 3.483, 2.894], [4.285, 7.18, 4.191], [9.89, 7.013, 10.236], [8.479, 10.971, 3.058], [10.794, 7.129, 5.435], [5.386, 9.701, 10.017], [1.438, 2.864, 4.885], [6.872, 4.593, 1.1], [9.666, 4.509, 8.628], [2.111, 0.783, 3.084], [2.516, 9.103, 10.098], [5.17, 10.658, 4.435], [10.704, 0.926, 1.665]], "Y": [[1.522, 3.718, 9.25], [6.807, 8.089, 2.279], [1.852, 9.294, 5.294], [6.946, 0.33, 7.511], [4.063, 1.409, 10.035], [6.866, 2.739, 4.153], [6.819, 7.162, 9.818], [10.588, 0.711, 5.347], [7.467, 1.746, 0.2], [10.065, 9.252, 7.922], [3.952, 7.074, 7.822], [7.512, 8.451, 5.609]]}}, "structure_relaxed_by_dft": {"cubic_cell_side_angstrom": 11.128, "positions_angstrom": {"O": [[9.07, 1.421, 7.188], [0.843, 4.615, 10.821], [5.666, 7.669, 4.259], [2.973, 7.773, 4.501], [4.187, 6.0, 6.297], [11.108, 3.02, 4.365], [3.576, 10.539, 5.174], [10.985, 4.641, 2.205], [2.42, 2.289, 4.188], [10.612, 6.707, 0.563], [5.938, 4.206, 7.523], [0.059, 8.213, 4.295], [1.069, 2.466, 6.618], [8.221, 1.201, 9.568], [8.99, 8.196, 10.037], [1.015, 1.501, 2.108], [5.217, 10.029, 2.953], [10.707, 0.398, 8.868], [10.056, 5.773, 4.986], [1.865, 1.392, 9.809], [8.814, 0.685, 4.478], [5.49, 8.608, 8.895], [0.116, 10.147, 6.609], [5.149, 1.015, 0.905], [2.034, 4.629, 5.316], [2.838, 7.818, 11.0], [11.01, 5.026, 7.946], [3.137, 0.339, 2.408], [4.22, 7.359, 2.145], [7.389, 5.154, 5.426], [6.955, 6.689, 7.552], [6.567, 2.158, 6.0], [6.601, 3.566, 2.23], [9.2, 5.673, 9.709], [3.574, 3.548, 9.696], [5.113, 5.871, 9.542], [3.812, 10.114, 10.346], [5.223, 1.095, 3.767], [7.984, 9.383, 3.54], [1.193, 9.964, 10.335], [8.442, 4.379, 7.63], [1.751, 6.291, 1.705], [0.058, 7.34, 9.085], [5.762, 3.722, 10.963], [4.911, 1.775, 7.903], [3.775, 5.357, 0.51], [2.551, 8.612, 8.482], [2.223, 5.75, 8.41], [6.207, 8.891, 0.174], [10.741, 0.809, 0.127], [4.137, 5.422, 3.843], [1.045, 0.061, 4.232], [9.75, 2.26, 2.161], [8.832, 4.021, 3.672], [6.898, 6.036, 0.763], [8.219, 3.638, 0.226], [5.975, 0.022, 9.668], [6.193, 10.389, 5.615], [8.077, 6.688, 3.428], [7.978, 9.716, 7.459], [10.174, 3.019, 9.104], [7.552, 0.61, 2.266], [4.25, 3.418, 5.739], [0.732, 7.133, 6.548], [9.998, 10.786, 2.33], [9.392, 7.836, 6.313]], "Si": [[3.662, 4.885, 5.303], [4.534, 4.646, 10.411], [0.664, 0.358, 10.109], [7.136, 5.171, 7.034], [4.749, 0.378, 2.317], [0.521, 5.494, 0.998], [5.348, 2.878, 6.791], [9.511, 1.547, 8.719], [0.83, 6.387, 7.97], [3.155, 6.735, 1.065], [8.575, 5.512, 4.343], [10.265, 3.522, 3.055], [4.203, 7.081, 3.828], [10.036, 7.004, 10.239], [8.582, 10.832, 3.185], [10.615, 7.258, 5.393], [5.436, 9.684, 10.107], [1.44, 3.136, 5.194], [6.966, 4.404, 0.887], [9.629, 4.512, 8.657], [1.979, 0.994, 3.322], [2.545, 9.08, 10.006], [5.016, 10.676, 4.564], [10.68, 0.989, 1.724]], "Y": [[1.491, 3.602, 9.025], [6.67, 7.97, 2.289], [1.711, 9.309, 5.257], [6.941, 0.438, 7.515], [4.133, 1.373, 9.946], [7.175, 2.303, 3.89], [6.961, 7.144, 9.85], [10.675, 0.859, 5.752], [7.308, 1.667, 0.356], [9.941, 9.218, 7.99], [4.064, 7.056, 8.046], [7.358, 8.459, 5.68]]}}, "run_times": ["melt and quench on the learned potential PET-MAD-S 1.6 (with VASP's single points, to correct its pressure), 6 runs (102 atoms): 3,666 to 7,228 s each on 4 vCPUs (AMD EPYC, Intel Xeon).", "r²SCAN+rVV10 relaxation in VASP, 6 runs (102 atoms): 279 to 2,048 s each on 16 vCPUs (AMD EPYC, Intel Xeon).", "r²SCAN response to a field in VASP, 4 runs (102 atoms): 896 to 1,728 s each on 16 vCPUs (AMD EPYC, Intel Xeon).", "r²SCAN+rVV10 force constants in VASP, 4 runs (102 atoms): 559 to 713 s each on 16 vCPUs (AMD EPYC).", "r²SCAN+rVV10 elastic constants in VASP, 6 runs (102 atoms): 718 to 1,367 s each on 16 vCPUs (AMD EPYC).", "HSE06 levels in VASP, 4 runs (102 atoms): 172 to 296 s each on 16 vCPUs (AMD EPYC, Intel Xeon).", "r²SCAN optical spectrum in VASP, 4 runs (102 atoms): 664 to 1,280 s each on 16 vCPUs (AMD EPYC).", "r²SCAN response to a field in VASP (again, by damped steps, as the Born charges had missed their sum rule), 2 runs (102 atoms): 2,403 to 3,397 s each on 16 vCPUs (AMD EPYC)."]}